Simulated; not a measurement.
{"formula": "Ag5Au5Al2", "space_group": "C2/m", "property": "Mössbauer parameters", "of": {"nucleus": "197Au"}, "method": {"name": "r²SCAN", "program": "dft", "known_error": "Those of linear gold(I) were 11 to 38% too small, and those of square-planar gold(III) up to 1.9 mm/s off, most of all where the measured one is near zero."}, "notes": ["Spin–orbit coupling is left out, which can move the gradients at and beside Au. In our tests it moved some heavy elements' by next to nothing, and Bi's in Bi₂Se₃ by over half.", "Where the asymmetry is near 1, the signs and Vzz's axis say little.", "The line was fitted to shifts from −1.47 to +2.45 mm/s, so one outside that range may be further off."], "caution": "Some of these results are doubtful; see the notes after them.", "structure": {"cell": {"a": 13.337, "b": 4.476, "c": 8.174, "beta": 122.76}, "sites": [["Ag", "2a", 0, 0, 0], ["Ag", "4i", 0.0891, 0, 0.7561], ["Ag", "4i", 0.1761, 0, 0.5003], ["Au", "2d", 0, 0.5, 0.5], ["Au", "4i", 0.2543, 0, 0.2084], ["Au", "4i", 0.4293, 0, 0.759], ["Al", "4i", 0.3404, 0, 0.981]], "relaxed_in": "r²SCAN", "starting_structure": "a calculated one from the Alexandria database"}, "values": {"sites": {"Au1": {"isomer_shift_mm_per_s": null, "quadrupole_splitting_mm_per_s": 0.82, "Vzz_1e21_V_per_m2": 7.7, "asymmetry": 0.21, "Vzz_axis": "along b"}, "Au2": {"isomer_shift_mm_per_s": null, "quadrupole_splitting_mm_per_s": -1.07, "Vzz_1e21_V_per_m2": -8.89, "asymmetry": 0.93, "Vzz_axis": "towards a neighbouring Au"}, "Au3": {"isomer_shift_mm_per_s": null, "quadrupole_splitting_mm_per_s": 0.6, "Vzz_1e21_V_per_m2": 5.32, "asymmetry": 0.6, "Vzz_axis": "along its bonds to Ag and Al"}}}, "ground_state": {"method": "r²SCAN", "program": "dft", "energy_above_hull_meV_per_atom": 36, "magnetic_order": "none"}, "notes_on_the_results": {"notes": ["The parameters are for atoms at rest. Velocities are for the γ ray of 77.3 keV. The splitting has the sign of eQVzz, for the ground level's tabulated quadrupole moment Q of +547 mb (Stone, IAEA, INDC(NDS)-0833, 2021). A site's number counts its element's sites in the structure's order.", "At Au1 the isomer shift comes out as +0.81 mm/s.", "At Au2 the isomer shift comes out as +2.86 mm/s.", "At Au2, a coarser mesh of k-points changes the quadrupole splitting by 0.05 mm/s.", "At Au3 the isomer shift comes out as +2.34 mm/s.", "At Au3, a coarser mesh of k-points changes the quadrupole splitting by 0.05 mm/s.", "By Löwdin's projections in the DFT code, Au1's d orbitals hold 9.77 electrons, and dxy + dx²−y² − (dxz + dyz)/2 − dz² is −0.03, with z along the axis of Vzz; Au2's d orbitals hold 9.68 electrons, and dxy + dx²−y² − (dxz + dyz)/2 − dz² is −0.03, with z along the axis of Vzz; Au3's d orbitals hold 9.72 electrons, and dxy + dx²−y² − (dxz + dyz)/2 − dz² is +0.03, with z along the axis of Vzz. These counts move charge from anions to cations, so they compare only between sites with like neighbours, and to about 0.03 electron. A positive imbalance makes Vzz more positive, but uneven p orbitals, which aren't counted, often outweigh it.", "The isomer shift is against a source in Pt, from the density at the nucleus by a straight line that is fitted to the measured shifts of 12 sites. It misses those by nearly a fifth of their range, so the shift isn't given as a value."]}, "run_times": {"this_property": ["r²SCAN single point with electric field gradients (12 atoms, 980 k-points): 47 s on 16 vCPUs (Intel Xeon).", "r²SCAN single point with electric field gradients on a coarser k-mesh as a check (12 atoms, 450 k-points): 57 s on 4 vCPUs (Intel Xeon).", "r²SCAN single point (12 atoms, 450 k-points): 18 s on 16 vCPUs (AMD EPYC).", "Together these used 21 vCPU-minutes."]}}